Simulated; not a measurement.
{"formula": "MgGeO3", "space_group": "Cmcm", "property": "point defect", "of": {"defect": "Mg on Ge's site"}, "method": {"name": "HSE06 supercell at one k-point, with the atoms held where r²SCAN left them after a search in PBEsol, and corrected for its size", "program": "VASP 6.6.1, with our DFT code for the band gap and the permittivities, and pydefect 0.10.1 for the correction", "known_error": "This sort of defect wasn't checked systematically, but donors' levels deeper than 0.1 eV were 0.3 eV from measured ones on average, and anion vacancies' 0.5 eV; it binds localised holes less deeply than our study in r²SCAN, by up to 2 eV in the widest gaps."}, "notes": ["Charges from +2 to −2 were calculated, in a supercell of 120 atoms whose images lie 10.9 Å apart. There, at one mean-value k-point, away from Γ, VASP relaxed 21 defect structures with PBEsol, and then, with r²SCAN, the best at each charge that the defect held. A relaxation stops, often at its first step in the second functional, once it is predicted to gain under 4 meV more in the first or 8 meV in the second, and that gain is counted. One that runs out of steps may have up to 50 meV left. The size correction (after Kumagai and Oba) uses a static permittivity of 11 to 36 by axis.", "VASP then ran HSE06 on six of the defect's structures and on the perfect cell, with the atoms held. Those are the states that were stable in r²SCAN or might become so, and the hybrid hasn't tested any other charge. The valence-band top is the perfect cell's highest level, moved by r²SCAN's step from its k-point to the true top, and the gap of 4.7 eV is HSE06's by our DFT code.", "The remaining notes are on the crystal's structure and ground state.", "The gap in r²SCAN is typically 20 to 30% too narrow, by our tests."], "caution": "Some of these results are doubtful; see the notes after them.", "structure": {"cell": {"a": 2.809, "b": 9.342, "c": 6.931}, "sites": [["Mg", "4c", 0, 0.26, 0.25], ["Ge", "4a", 0, 0, 0], ["O", "4c", 0, 0.9169, 0.25], ["O", "8f", 0, 0.3691, 0.5599]], "relaxed_in": "r²SCAN", "starting_structure": "a calculated one from the Materials Project"}, "values": {"stable_charges": null, "transition_levels": null}, "ground_state": {"method": "r²SCAN", "program": "our DFT code", "energy_above_hull_meV_per_atom": 140, "magnetic_order": "none"}, "notes_on_the_results": {"notes": ["Its levels in HSE06 aren't settled, since not every run finished soundly.", "Counting from the valence-band top, the study from r²SCAN's energies, in the same gap, has (+2/+1) at 0.88 eV; (+1/−1) unsettled at 0.99 eV; (−1/−2) at 1.84 eV. That study's energy at a charge of −1 isn't plain r²SCAN's, whose self-interaction tends to spread a carrier. The trapped hole's energy is taken from its orbital, as calculated in the same structure without that carrier. Not all of that study's levels are settled.", "These further numbers aren't settled. By HSE06's own states, at +2, +1, 0, −1 and −2, (+2/+1) lies 0.61 eV above the valence-band top, (+1/0) lies 0.78 eV above the valence-band top, (0/−1) lies 1.11 eV above the valence-band top and (−1/−2) lies 1.28 eV above the valence-band top.", "The remaining notes are on the crystal's structure and ground state.", "The crystal lies 140 meV per atom above another structure of this formula, a measured one (COD 9000963) in space group C2/c."]}, "run_times": {"this_property": ["Our DFT code, r²SCAN single point (10 atoms, 120 k-points): 8 s on 4 vCPUs (AMD EPYC).", "Our DFT code, HSE06 single point with band energies (10 atoms, 81 k-points, bands at 4 k-points): 24 s on 16 vCPUs (AMD EPYC).", "Our DFT code, r²SCAN single point with band energies (10 atoms, 300 k-points, bands at 4 k-points): 18 s on 4 vCPUs (AMD EPYC).", "Our DFT code, r²SCAN DFPT Γ-point phonons, permittivity and Born charges with their ground state (10 atoms, 120 k-points, further k-points of its own for the field's response): 12 s on 16 vCPUs (AMD EPYC).", "pydefect, finite-size charge corrections, 32 runs: 2 to 6 s each on 4 vCPUs (AMD EPYC), summing to 89 s.", "Its runs, timed or not, include those on the perfect crystal, and the semilocal search for the defect's structures."]}}